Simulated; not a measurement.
{"formula": "Zr4IrZn", "space_group": "I422", "property": "electric field gradients and quadrupole couplings", "method": {"name": "r²SCAN", "program": "dft", "known_error": "These runs use's own PAW data, which differ from the ground state's."}, "notes": ["The gradients are for atoms at rest. Vzz is the tensor's principal value of largest size. A coupling is the size of eQVzz/h, for the isotope's tabulated quadrupole moment Q (Stone, IAEA, INDC(NDS)-0833, 2021).", "Spin–orbit coupling is left out, which can move the gradients at and beside Ir. In our tests it moved some heavy elements' by next to nothing, and Bi's in Bi₂Se₃ by over half."], "caution": "Some of these results are doubtful; see the notes after them.", "structure": {"cell": {"a": 6.682, "c": 5.338}, "sites": [["Zr", "8j", 0.3393, 0.8393, 0.25], ["Ir", "2a", 0, 0, 0], ["Zn", "2b", 0, 0, 0.5]], "relaxed_in": "r²SCAN", "starting_structure": "a calculated one from the Alexandria database"}, "values": {"sites": {"Zr": {"Vzz_1e21_V_per_m2": -7.18, "asymmetry": 0.97, "isotope": "91Zr", "quadrupole_coupling_size_MHz": 30.6, "highest_NQR_line_MHz": 8.12}, "Ir": {"Vzz_1e21_V_per_m2": -4.13, "asymmetry": 0.0, "Vzz_axis": "along c (towards a neighbouring Zn)", "isotope": "191Ir", "quadrupole_coupling_size_MHz": 81.5, "highest_NQR_line_MHz": 40.7}, "Zn": {"Vzz_1e21_V_per_m2": -0.06, "asymmetry": 0.0, "isotope": "67Zn", "quadrupole_coupling_size_MHz": 0.188, "highest_NQR_line_MHz": 0.056}}}, "ground_state": {"method": "r²SCAN", "program": "dft", "energy_above_hull_meV_per_atom": 44, "magnetic_order": "none"}, "notes_on_the_results": {"notes": ["By Löwdin's projections in the DFT code, Ir's d orbitals hold 8.09 electrons, and dxy + dx²−y² − (dxz + dyz)/2 − dz² is +0.01, with z along the axis of Vzz. These counts move charge from anions to cations, so they compare only between sites with like neighbours, and to about 0.03 electron. A positive imbalance makes Vzz more positive, but uneven p orbitals, which aren't counted, often outweigh it.", "The gradient at Ir is less sure than the known error says.", "At Zr and Zn, a coarser mesh of k-points may change the gradient by up to a quarter, or by 0.04 × 10²¹ V/m² where it is small.", "Where the asymmetry is near 1, Vzz's sign and axis say little."]}, "run_times": {"this_property": ["r²SCAN single point with electric field gradients (6 atoms, 15×15×15 k-mesh): 2.6 min on 4 vCPUs (Intel Xeon).", "r²SCAN single point with electric field gradients on a coarser k-mesh as a check (6 atoms, 1,536 k-points): 31 s on 4 vCPUs (Intel Xeon).", "r²SCAN single point (6 atoms, 9×9×9 k-mesh): 24 s on 4 vCPUs (AMD EPYC).", "Together these used 14 vCPU-minutes."]}}